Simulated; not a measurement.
{"formula": "Ag3Hg2In3Te8", "space_group": "P-4", "property": "Seebeck coefficient against doping and temperature", "of": {"carriers": "holes"}, "method": {"name": "Boltzmann equation at a constant relaxation time, on r²SCAN's bands with spin–orbit coupling and without rVV10", "program": "The DFT code and BoltzTraP2 26.3.1", "known_error": "In our tests on six undoped semimetals at 300 K, it had the wrong sign in four, and missed the measured coefficients by 9 to 177 μV/K. In later tests with the DFT code on ScAs and WSi₂, whose bands overlap by over 1 eV, it had the right signs, and missed their small coefficients by up to 7 μV/K. In our tests on 18 doped crystals with gaps under 1 eV in r²SCAN, it missed 76 measured coefficients by 24 μV/K in the median, and nine in ten by under 100. Our checks add no k-points between the lines that a note describes, so a value can occasionally be off by several times what they show, above all where many bands cross near an edge, as in a supercell."}, "notes": ["The undoped values hang on the gap, and the coefficient above all on the assumption that electrons and holes have the same relaxation time.", "Each mass is that of one parabolic band with as many holes and the same conductivity or Seebeck coefficient. Those are of the holes alone, and count the undoped crystal's own among them.", "The values without an axis are for grains of all orientations side by side.", "While one sign of carrier conducts, the coefficient depends on how the relaxation time changes with energy, and not on its length. The second set of values has scattering in proportion to the density of states, which in doped crystals missed measurements by more, nearly always falling short, and sometimes had the wrong sign.", "The highest power factor is sought among the dopings of 10¹⁷ to 10²¹ per cm³ that give the coefficient the carriers' own sign, and leave the Fermi level within 0.5 eV of the gap.", "Doping only moves the Fermi level in the static crystal's bands, which is crude at 10²¹ per cm³. Phonon drag and polarons are left out, and whether the crystal can be so doped or so heated isn't calculated.", "The remaining notes are on the crystal's structure and ground state.", "The ground state's band edges weren't searched for again with spin–orbit coupling, so its gap with that may be too wide. The ground state's two gaps alone don't show whether spin–orbit coupling has inverted the bands.", "r²SCAN+rVV10 puts Cu's and Ag's filled d levels too high, so such a compound's gap is typically 0.6 to 1.1 eV too narrow, and can close.", "With spin–orbit coupling a gap in r²SCAN+rVV10 is usually too narrow, unless the bands are inverted, so it needn't be nearer the real one than the gap without."], "caution": "Some of these results are doubtful; see the notes after them.", "structure": {"cell": {"a": 6.488, "c": 12.83}, "sites": [["Ag", "1a", 0, 0, 0], ["Ag", "2g", 0, 0.5, 0.2454], ["Hg", "1b", 0, 0, 0.5], ["Hg", "1d", 0.5, 0.5, 0.5], ["In", "1c", 0.5, 0.5, 0], ["In", "2g", 0, 0.5, 0.7504], ["Te", "4h", 0.2463, 0.2478, 0.1237], ["Te", "4h", 0.2452, 0.747, 0.3711]], "relaxed_in": "r²SCAN+rVV10", "starting_structure": "a calculated one from the Materials Project"}, "values": {"net_doping_per_cm3": [1e+18, 1e+19, 1e+20, 1e+21], "seebeck_coefficient_microvolt_per_K": {"300 K": [275, 243, 96, 31], "600 K": [-61, 242, 165, 58], "900 K": [-75, 78, 208, 83]}, "seebeck_coefficient_with_scattering_by_density_of_states_microvolt_per_K": {"300 K": [-268, 22, 55, 4], "600 K": [-92, -178, 21, 8], "900 K": [-60, -100, -109, 13]}, "seebeck_coefficient_by_axis_microvolt_per_K": {"a": {"300 K": [281, 249, 96, 28], "600 K": [-61, 246, 167, 56], "900 K": [-74, 81, 211, 81]}, "c": {"300 K": [null, 231, 96, 40], "600 K": [-63, 235, 162, 64], "900 K": [-76, 71, 203, 88]}}, "conductivity_over_relaxation_time_1e18_per_ohm_m_s": {"300 K": [0.073, 0.56, 5.1, 34], "600 K": [0.48, 0.62, 4.8, 34], "900 K": [1.3, 1.1, 4.5, 33]}, "conductivity_over_relaxation_time_by_axis_1e18_per_ohm_m_s": {"a": {"300 K": [0.069, 0.54, 5.1, 37], "600 K": [0.47, 0.61, 4.8, 36], "900 K": [1.3, 1.1, 4.5, 34]}, "c": {"300 K": [0.082, 0.6, 5.2, 27], "600 K": [0.5, 0.64, 4.9, 31], "900 K": [1.3, 1.1, 4.5, 31]}}, "undoped_seebeck_coefficient_microvolt_per_K": {"300 K": -160, "600 K": -102, "900 K": -88}, "undoped_seebeck_coefficient_with_scattering_by_density_of_states_microvolt_per_K": {"300 K": -142, "600 K": -73, "900 K": -55}, "undoped_seebeck_coefficient_by_axis_microvolt_per_K": {"a": {"300 K": -161, "600 K": -102, "900 K": -87}, "c": {"300 K": null, "600 K": -102, "900 K": -88}}, "undoped_conductivity_over_relaxation_time_1e18_per_ohm_m_s": {"300 K": 0.098, "600 K": 0.57, "900 K": 1.3}, "undoped_conductivity_over_relaxation_time_by_axis_1e18_per_ohm_m_s": {"a": {"300 K": 0.095, "600 K": 0.56, "900 K": 1.3}, "c": {"300 K": null, "600 K": 0.6, "900 K": 1.4}}, "undoped_carriers_of_each_sign_per_cm3": {"300 K": 1.2e+17, "600 K": 1.2e+18, "900 K": 4e+18}, "fermi_level_below_the_valence_band_top_eV": {"300 K": [-0.05, 0.01, 0.12, 0.41], "600 K": [-0.15, -0.06, 0.09, 0.4], "900 K": [-0.21, -0.14, 0.05, 0.37]}, "conductivity_mass_in_electron_masses": {"300 K": [0.48, 0.5, 0.55, 0.84], "600 K": [0.55, 0.55, 0.58, 0.82], "900 K": [0.6, 0.61, 0.63, 0.86]}, "seebeck_mass_in_electron_masses": {"300 K": [0.61, 0.65, 0.74, 1.0], "600 K": [0.72, 0.73, 0.77, 0.99], "900 K": [0.78, 0.78, 0.8, 0.97]}, "highest_power_factor_over_relaxation_time_1e10_W_per_m_K2_s": {"300 K": 4.8, "600 K": 14, "900 K": 25}, "doping_at_that_power_factor_per_cm3": {"300 K": 7e+19, "600 K": 2e+20, "900 K": 4e+20}, "seebeck_coefficient_at_that_power_factor_microvolt_per_K": {"300 K": 119, "600 K": 129, "900 K": 132}, "gap_of_these_bands_eV": 0.1}, "ground_state": {"method": "r²SCAN+rVV10", "program": "dft", "energy_above_hull_meV_per_atom": 3, "magnetic_order": "none"}, "notes_on_the_results": {"notes": ["The undoped crystal's own electrons and holes change the coefficient by 10 μV/K or more up to 10¹⁸ per cm³ at 300 K, up to 10¹⁹ at 600 K and up to 10¹⁹ at 900 K, and the second set's often at heavier doping and lower temperature too. Those values, of which some even have their sign reversed, hang on the gap, and on giving electrons and holes the same relaxation time. r²SCAN usually makes a gap too narrow. HSE06 gives these bands a gap of 0.48 eV.", "The bands have a gap of 0.10 eV, against a gap of 0.30 eV without spin–orbit coupling. A narrow gap or an overlap can change much with the method, and these results with it.", "The sums count the calculated bands' states within 1.2 eV of the band edges, with BoltzTraP2's limit on the Fermi function's argument (fd._FD_XMAX) set to 60. For the second set, our script finds the mean squared velocity at each energy in bins of 0.005 meV, on up to eight randomly shifted k-meshes.", "BoltzTraP2 interpolated the bands from 437 k-points that symmetry leaves distinct, and misses further points near the edges by about 1 meV. The crystal's lattice planes lie up to 12.8 Å apart, so each k-point near a band edge was put on a line of 16 across the zone, at right angles to those planes. As a check, the sums were repeated with lines of half as many, and with a Fourier series that is smoother from one line to the next, and on a coarser mesh of the interpolated bands, each time with other random shifts. That changes the given tables of Seebeck coefficients and conductivities by 5% or less, with a coefficient's size taken as at least 86 μV/K and at most 500. Any that it changes by over 5%, or doesn't give, is null, as is an axis's coefficient wherever its conductivity is. So is any mass or power factor that rests on one, or itself changes by over 10%, or whose best doping isn't settled."]}, "run_times": {"this_property": ["r²SCAN single point, 2 runs (16 atoms): 17 s (16 k-points) and 35 s (64 k-points) on 4 vCPUs (Intel Xeon).", "r²SCAN single point with band energies, 3 runs (16 atoms, 64 k-points): from 25 s (bands at 3 k-points) to 2.4 min (bands at 54 k-points) on 4 vCPUs (Intel Xeon), summing to 3.8 min.", "r²SCAN+SOC single point with band energies, 4 runs (16 atoms, 75 k-points): from 41 s (bands at 15 k-points) to 2.3 min (bands at 70 k-points) on 16 vCPUs, summing to 5.3 min.", "r²SCAN+SOC single point with band energies, 3 runs (16 atoms, 75 k-points): from 6.1 min to 7.7 min (both of those: bands at 110 k-points) on 16 vCPUs (Intel Xeon), summing to 21 min.", "BoltzTraP2, band interpolation and Boltzmann transport, 4 runs (16 atoms, 20 bands): from 14 s to 34 s (both of those: 437 irreducible k-points) on 4 vCPUs (AMD EPYC), summing to 82 s.", "Together these used 7.4 vCPU-hours."]}}